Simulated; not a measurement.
{"formula": "NaMgBr2Cl", "space_group": "Cmcm", "property": "Bader charges", "method": {"name": "r²SCAN, with Bader's analysis of the density", "program": "our DFT code", "known_error": "In our tests on over 100 crystals, our DFT code's and VASP's mean charges of an element differed by 0.01 e in the median, and by about 0.3 e at most, in perchlorates, where our DFT code's match a calculation with all the electrons."}, "notes": ["A Bader charge is not an oxidation state: in a salt it's usually smaller, and in an alloy it also counts how the atoms share the space.", "Our own script averages the atoms' charges, and gives any maximum of the density on a bond between two like atoms of a non-metal or metalloid to those atoms.", "The remaining notes are on the crystal's structure and ground state.", "The gap of a halide in r²SCAN is typically 25 to 35% too narrow, by our tests."], "structure": {"cell": {"a": 3.889, "b": 13.05, "c": 9.519}, "sites": [["Na", "4c", 0, 0.2748, 0.25], ["Mg", "4a", 0, 0, 0], ["Br", "8f", 0, 0.3653, 0.557], ["Cl", "4c", 0, 0.9304, 0.25]], "relaxed_in": "r²SCAN", "starting_structure": "a calculated one from the Alexandria database"}, "values": {"mean_charges_e": {"Na": 0.9, "Mg": 1.73, "Br": -0.86, "Cl": -0.89}, "mean_basin_volumes_Å3": {"Na": 10.0, "Mg": 5.9, "Br": 36.9, "Cl": 31.1}}, "ground_state": {"method": "r²SCAN", "program": "our DFT code", "energy_above_hull_meV_per_atom": 36, "magnetic_order": "none"}, "run_times": {"this_property": ["Our DFT code, r²SCAN single point with Bader charges (10 atoms, 160 k-points): 19 s on 4 vCPUs (Intel Xeon)."]}}